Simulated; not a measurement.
{"formula": "SbCl5", "space_group": "P6_3/mmc", "property": "electric field gradients and quadrupole couplings", "method": {"name": "r²SCAN+rVV10", "program": "dft", "known_error": "In our tests on 74 crystals, 83 quadrupole couplings of various elements lay typically 10% from the measured ones, and within 25% four times in five, though small ones can be far off."}, "notes": ["The gradients are for atoms at rest. Vzz is the tensor's principal value of largest size. A coupling is the size of eQVzz/h, for the isotope's tabulated quadrupole moment Q (Stone, IAEA, INDC(NDS)-0833, 2021). A site's number counts its element's sites in the structure's order.", "Spin–orbit coupling is left out, which can move the gradients at and beside Sb. In our tests it moved some heavy elements' by next to nothing, and Bi's in Bi₂Se₃ by over half.", "The remaining notes are on the crystal's structure and ground state.", "A real form can lie above another if it is made at high pressure or temperature. DFT can also misrank two forms, as r²SCAN puts rutile above anatase, and hcp Co above bcc."], "caution": "The crystal's structure or ground state is in some doubt; see the notes after the results.", "structure": {"cell": {"a": 7.339, "c": 7.882}, "sites": [["Sb", "2c", "1/3", "2/3", 0.25], ["Cl", "4f", "1/3", "2/3", 0.5492], ["Cl", "6h", 0.152, 0.304, 0.25]], "relaxed_in": "r²SCAN+rVV10", "starting_structure": "a measured one from the Crystallography Open Database"}, "values": {"sites": {"Sb": {"Vzz_1e21_V_per_m2": -5.38, "asymmetry": 0.0, "isotope": "121Sb", "quadrupole_coupling_size_MHz": 70.6, "highest_NQR_line_MHz": 21.2}, "Cl1": {"Vzz_1e21_V_per_m2": 27.0, "asymmetry": 0.0, "Vzz_axis": "along c (towards a neighbouring Sb)", "isotope": "35Cl", "quadrupole_coupling_size_MHz": 53.3, "highest_NQR_line_MHz": 26.7}, "Cl2": {"Vzz_1e21_V_per_m2": 29.2, "asymmetry": 0.22, "Vzz_axis": "at right angles to c (towards a neighbouring Sb)", "isotope": "35Cl", "quadrupole_coupling_size_MHz": 57.6, "highest_NQR_line_MHz": 29.0}}}, "ground_state": {"method": "r²SCAN+rVV10", "program": "dft", "energy_above_hull_meV_per_atom": 30, "magnetic_order": "none"}, "notes_on_the_results": {"notes": ["By Löwdin's projections, Cl1's p orbital along the axis of Vzz holds 1.49 electrons, and the two across it 1.95 each on average; Cl2's p orbital along the axis of Vzz holds 1.45 electrons, and the two across it 1.93 each on average. These counts move charge from anions to cations, so they compare only between sites with like neighbours, and to about 0.03 electron. In our tests such counts followed large changes of a gradient, but not always those of about 10%.", "The remaining notes are on the crystal's structure and ground state.", "The crystal lies 30 meV per atom above another structure of this formula, a measured one (COD 1535165) in space group P2_1/c, made of separate Sb₂Cl₁₀ molecules.", "In our tests on crystals of molecules, so narrow a gap in r²SCAN+rVV10 was typically 25 to 40% narrower than HSE06's, which may itself be too narrow."]}, "run_times": {"this_property": ["r²SCAN+rVV10 single point with electric field gradients (12 atoms, 5×5×5 k-mesh): 17 s on 4 vCPUs (Intel Xeon).", "r²SCAN+rVV10 single point (12 atoms, 5×5×5 k-mesh): 22 s on 4 vCPUs (Intel Xeon).", "Together these used 2.6 vCPU-minutes."]}}